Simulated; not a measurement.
{"formula": "Zr6InGa", "space_group": "P4/mmm", "property": "Bader charges", "method": {"name": "r²SCAN, with Bader's analysis of the density", "program": "our DFT code", "known_error": "In our tests on over 100 crystals, our DFT code's and VASP's mean charges of an element differed by 0.01 e in the median, and by about 0.3 e at most, in perchlorates, where our DFT code's match a calculation with all the electrons."}, "notes": ["Sites are numbered by element in the order of the structure's list, and are given only where an element's atoms differ by 0.05 e or more.", "A Bader charge is not an oxidation state: in a salt it's usually smaller, and in an alloy it also counts how the atoms share the space.", "Our own script averages the atoms' charges, and gives any maximum of the density on a bond between two like atoms of a non-metal or metalloid to those atoms.", "Electrons between the atoms, as in an electride, count as an atom's unless the density has a maximum there."], "values": {"mean_charges_e": {"Zr": 0.51, "In": -1.49, "Ga": -1.55}, "charges_of_unlike_sites_e": {"Zr1": 0.58, "Zr2": 0.43, "Zr3": 0.51}, "mean_basin_volumes_Å3": {"Zr": 19.6, "In": 28.4, "Ga": 25.0}}, "structure": {"cell": {"a": 4.407, "c": 8.808}, "sites": [["Zr", "1a", 0, 0, 0], ["Zr", "1b", 0, 0, 0.5], ["Zr", "4i", 0, 0.5, 0.258], ["In", "1c", 0.5, 0.5, 0], ["Ga", "1d", 0.5, 0.5, 0.5]], "relaxed_in": "r²SCAN", "starting_structure": "a calculated one from the Alexandria database"}, "ground_state": {"method": "r²SCAN", "program": "our DFT code", "energy_above_hull_meV_per_atom": 25, "magnetic_order": "none"}, "run_times": {"this_property": ["Our DFT code, r²SCAN single point with Bader charges (8 atoms, 512 k-points): 14 s on 4 vCPUs (AMD EPYC)."]}}